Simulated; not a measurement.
{"formula": "LaNiGa6", "space_group": "P4/mmm", "property": "Bader charges", "method": {"name": "r²SCAN, with Bader's analysis of the density", "program": "our DFT code", "known_error": "In our tests on over 100 crystals, our DFT code's and VASP's mean charges of an element differed by 0.01 e in the median, and by about 0.3 e at most, in perchlorates, where our DFT code's match a calculation with all the electrons."}, "notes": ["Sites are numbered by element in the order of the structure's list, and are given only where an element's atoms differ by 0.05 e or more.", "A Bader charge is not an oxidation state: in a salt it's usually smaller, and in an alloy it also counts how the atoms share the space.", "Our own script averages the atoms' charges, and gives any maximum of the density on a bond between two like atoms of a non-metal or metalloid to those atoms.", "Electrons between the atoms, as in an electride, count as an atom's unless the density has a maximum there."], "structure": {"cell": {"a": 4.27, "c": 7.884}, "sites": [["La", "1a", 0, 0, 0], ["Ni", "1b", 0, 0, 0.5], ["Ga", "2h", 0.5, 0.5, 0.1535], ["Ga", "4i", 0, 0.5, 0.3377]], "relaxed_in": "r²SCAN", "starting_structure": "a calculated one from the Alexandria database"}, "values": {"mean_charges_e": {"La": 1.43, "Ni": -0.57, "Ga": -0.14}, "charges_of_unlike_sites_e": {"Ga1": -0.52, "Ga2": 0.05}, "mean_basin_volumes_Å3": {"La": 22.5, "Ni": 14.8, "Ga": 17.7}}, "ground_state": {"method": "r²SCAN", "program": "our DFT code", "energy_above_hull_meV_per_atom": 0, "magnetic_order": "none"}, "run_times": {"this_property": ["Our DFT code, r²SCAN single point with Bader charges (8 atoms, 576 k-points): 27 s on 4 vCPUs (AMD EPYC)."]}}